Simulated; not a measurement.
{"formula": "Ca4GeSe5", "space_group": "I4", "property": "dielectric response", "method": {"name": "r²SCAN perturbation theory for the field, and r²SCAN+rVV10 finite displacements for the vibrations, at 0 K", "program": "dft", "known_error": "In our tests against measurements, in r²SCAN, electronic permittivities of main-group and closed-shell compounds were typically 4% too high (65 crystals), and static ones from 20 to 40 were 16% off (20, mostly measured at room temperature)."}, "notes": ["The indices and the reflectance, at normal incidence, hold well below the gap and above the vibrations, and the polarisability is by Clausius and Mossotti's relation. A single permittivity is a mean over directions, and the single index and the reflectance follow from the mean electronic permittivity. The principal indices are listed lowest first, and the birefringence is their spread.", "Tensors have x along a and y in the plane of a and b, and a Born tensor is that of the atom at its site's listed position, with a row for each direction of the field. An element's sites are numbered in the structure's order.", "The listed frequencies are harmonic, at Γ and transverse, with each degenerate set given once. Stability away from Γ wasn't calculated.", "The static permittivity is for a cell that keeps its shape, so it leaves out any part from a piezoelectric strain.", "The remaining notes are on the crystal's structure and ground state.", "The gap in r²SCAN+rVV10 is typically 20 to 30% too narrow, by our tests."], "values": {"static_permittivity": 25.2, "electronic_permittivity": 6.44, "ionic_permittivity": 18.8, "refractive_index": 2.54, "principal_refractive_indices": [2.537, 2.537, 2.54], "birefringence": 0.003, "reflectance_below_the_gap": 0.189, "electronic_polarisability_Å3_per_formula_unit": 39.1, "static_permittivity_tensor": [[31.5, 0, 0], [0, 31.5, 0], [0, 0, 12.7]], "electronic_permittivity_tensor": [[6.43, 0, 0], [0, 6.43, 0], [0, 0, 6.45]], "born_charges_e": [{"site": "Ca", "mean": 2.34, "tensor": [[2.58, 0.04, -0.01], [0.03, 2.12, -0.03], [-0.08, -0.3, 2.31]]}, {"site": "Ge", "mean": 3.47, "tensor": [[3.81, -0.03, 0], [0.03, 3.81, 0], [0, 0, 2.81]]}, {"site": "Se1", "mean": -2.44, "tensor": [[-2.0, 0.1, 0], [-0.1, -2.0, 0], [0, 0, -3.31]]}, {"site": "Se2", "mean": -2.6, "tensor": [[-2.43, -0.31, -0.04], [-0.27, -3.16, -0.08], [-0.1, -0.22, -2.19]]}], "infrared_active_frequencies_cm-1": [60, 81, 99, 120, 120, 126, 137, 169, 179, 188, 191, 198, 203, 213], "permittivity_that_each_adds": [13.4, 0.1, 0.1, 0.13, 0.18, 0.0, 0.38, 0.36, 0.02, 1.86, 1.48, 0.08, 0.68, 0.0], "other_optical_frequencies_cm-1": [99, 121, 131, 189, 199, 206], "highest_polar_longitudinal_frequency_cm-1": 259}, "structure": {"cell": {"a": 9.286, "c": 5.893}, "sites": [["Ca", "8c", 0.1008, 0.3004, 0], ["Ge", "2a", 0, 0, 0.4677], ["Se", "2a", 0, 0, 0.035], ["Se", "8c", 0.0987, 0.2963, 0.4988]], "relaxed_in": "r²SCAN+rVV10", "starting_structure": "a calculated one from the Alexandria database"}, "ground_state": {"method": "r²SCAN+rVV10", "program": "dft", "energy_above_hull_meV_per_atom": 36, "magnetic_order": "none"}, "notes_on_the_results": {"notes": ["Of the 18.8 that the ions add to the mean permittivity, 13.4 comes from the vibration at 60 cm⁻¹ (kinetic energy 67% Ge and 29% Se) and 1.86 from that at 188 cm⁻¹ (68% Ca and 30% Se). The polar vibrations' mean frequency, weighted by what each adds and taken over inverse squares, is 70 cm⁻¹.", "The lowest optical vibration's kinetic energy is 67% Ge and 29% Se, and the highest one's 87% Ca."]}, "run_times": {"this_property": ["r²SCAN+rVV10 finite-difference Γ-point phonons with their ground state (10 atoms, 81 k-points): 48 s on 16 vCPUs (AMD EPYC).", "r²SCAN DFPT permittivity and Born charges with their ground state (10 atoms, 81 k-points, 192-point k-mesh for the density and further k-points of its own for the field's response): 46 s on 16 vCPUs (AMD EPYC).", "Together these used 25 vCPU-minutes."]}}